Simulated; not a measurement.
{"formula": "FeCu6Zn3", "space_group": "P2_1/m", "property": "Bader charges", "method": {"name": "r²SCAN, with Bader's analysis of the density", "program": "our DFT code", "known_error": "In our tests on over 100 crystals, our DFT code's and VASP's mean charges of an element differed by 0.01 e in the median, and by about 0.3 e at most, in perchlorates, where our DFT code's match a calculation with all the electrons."}, "notes": ["Sites are numbered by element in the order of the structure's list, and are given only where an element's atoms differ by 0.05 e or more.", "A Bader charge is not an oxidation state: in a salt it's usually smaller, and in an alloy it also counts how the atoms share the space.", "Our own script averages the atoms' charges, and gives any maximum of the density on a bond between two like atoms of a non-metal or metalloid to those atoms.", "Electrons between the atoms, as in an electride, count as an atom's unless the density has a maximum there.", "The remaining notes are on the crystal's structure and ground state.", "r²SCAN puts the magnetic metals Cr, Fe and Co too low in energy beside many of their compounds, so one that has been made can seem unstable, most of all where that element is among its competing phases.", "r²SCAN can give a metal moments that are too large, or that the real one lacks, and can choose the wrong order."], "caution": "The crystal's structure or ground state is in some doubt; see the notes after the results.", "structure": {"cell": {"a": 6.84, "b": 4.196, "c": 8.889, "beta": 108.35}, "sites": [["Fe", "2e", 0.0957, 0.25, 0.0618], ["Cu", "2e", 0.099, 0.25, 0.5648], ["Cu", "2e", 0.3025, 0.25, 0.3658], ["Cu", "2e", 0.4977, 0.25, 0.1661], ["Cu", "2e", 0.4986, 0.25, 0.6677], ["Cu", "2e", 0.6953, 0.25, 0.9626], ["Cu", "2e", 0.89, 0.25, 0.7637], ["Zn", "2e", 0.3007, 0.25, 0.8671], ["Zn", "2e", 0.6964, 0.25, 0.4664], ["Zn", "2e", 0.908, 0.25, 0.2654]], "relaxed_in": "r²SCAN", "starting_structure": "a calculated one from the Alexandria database"}, "values": {"mean_charges_e": {"Fe": 0.26, "Cu": -0.13, "Zn": 0.17}, "charges_of_unlike_sites_e": {"Cu1": -0.13, "Cu2": -0.11, "Cu3": -0.13, "Cu4": -0.08, "Cu5": -0.16, "Cu6": -0.16, "Zn1": 0.15, "Zn2": 0.21, "Zn3": 0.13}, "mean_basin_volumes_Å3": {"Fe": 11.8, "Cu": 12.2, "Zn": 12.0}}, "ground_state": {"method": "r²SCAN", "program": "our DFT code", "energy_above_hull_meV_per_atom": 57, "magnetic_order": "antiferromagnetic", "kind_of_order_is_decided_in_this_method": false}, "notes_on_the_results": {"notes": ["The remaining notes are on the crystal's structure and ground state.", "The magnetic order is undecided, since the lowest states are too close to rank with confidence."]}, "run_times": {"this_property": ["Our DFT code, r²SCAN single point with Bader charges (40 atoms, 192 k-points, spin-polarised): 14 min on 16 vCPUs (Intel Xeon)."]}}